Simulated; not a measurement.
{"formula": "ZrTaFe2", "space_group": "P4/mmm", "property": "magnetic ground state among collinear orders", "method": {"name": "r²SCAN", "program": "dft", "known_error": "On metals of V to Ni other than oxides and halides in our tests, it told rightly whether a magnet has a net moment or is an antiferromagnet in 82 of 96, made strong magnets' net moments 14% too large on average, and gave moments to 13 of 22 that have no magnetic order. Its competing phases and elements may have used any of our builds. Put on one zero, their energies agreed within 0.13 meV per atom in nine of ten, but about one magnetic run in fifty ended in another state."}, "notes": ["The moments are spins alone, and a site's is that within a sphere whose radius is about 0.4 of its atom's shortest bond.", "The values with spin–orbit coupling rest on a further run, with no atom moved and the spins started along c. All the others leave it out.", "r²SCAN puts the magnetic metals Cr, Fe and Co too low in energy beside many of their compounds, so one that has been made can seem unstable, most of all where that element is among its competing phases.", "Plain r²SCAN's moments in the antiferromagnetic metals that we tested were about right where the measured ones are large, but 1 to 2 μB too high where those are about 2 μB or less. Plain r²SCAN also gives moments, small or large, to many metals that have no magnetic order."], "caution": "Some of these results are doubtful; see the notes after them.", "values": {"magnetic_order": "antiferromagnetic", "kind_of_order_is_decided_in_this_method": true, "net_moment_μB_per_formula_unit": 0.0, "site_moments_μB": {"Fe": [1.52, -1.52]}, "with_spin_orbit": {"sizes_of_spin_moments_μB": {"Fe": 1.51}}, "without_it_on_the_same_k_points": {"sizes_of_spin_moments_μB": {"Fe": 1.51}}, "list_of_orders": [{"order": "spins opposed in all of the Fe–Fe pairs at 2.92 Å, none at 3.11 Å and none at 3.37 Å", "energy_meV_per_magnetic_atom": -4.3}, {"order": "the ground state's order (spins opposed in none of the Fe–Fe pairs at 2.92 Å, half at 3.11 Å and none at 3.37 Å)", "energy_meV_per_magnetic_atom": -2.4}, {"order": "parallel spins", "energy_meV_per_magnetic_atom": 0}, {"order": "spins opposed in all of the Fe–Fe pairs at 2.92 Å, none at 3.11 Å and all at 3.37 Å", "energy_meV_per_magnetic_atom": 6.8}]}, "structure": {"cell": {"a": 3.089, "c": 6.373}, "sites": [["Zr", "1a", 0, 0, 0], ["Ta", "1b", 0, 0, 0.5], ["Fe", "2h", 0.5, 0.5, 0.2691]], "relaxed_in": "r²SCAN", "starting_structure": "a calculated one from the Alexandria database"}, "ground_state": {"method": "r²SCAN", "program": "dft", "energy_above_hull_meV_per_atom": 116}, "notes_on_the_results": {"notes": ["By their coarse meshes of k-points, the list's energies can be several meV off.", "Spins are parallel out to 2.94 Å, and opposed in half of the Fe–Fe pairs at 3.09 Å and in none at 3.43 Å. The spins form alternating (100) layers, 3.1 Å apart.", "This is the lowest state found from 20 collinear starts. The list's distances and energies, per Fe, are from rougher runs with fewer k-points, on the structure relaxed from parallel spins. With the two compared states relaxed and with the full k-points, this state lies 12.5 meV per Fe below parallel spins. The order that is lowest in the list has no final run to set against this one, so the pattern of the opposed spins is in doubt. The list leaves out further states, from +11.7 up.", "In its magnetic order, a distortion strains the crystal by up to 1.1%, which is averaged out in the structure that is given."]}}